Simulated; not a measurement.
{"formula": "Hf3Cu4Si6", "space_group": "I4/mmm", "property": "optical response and colour of a metal", "method": {"name": "r²SCAN", "program": "dft", "known_error": "In our tests on 21 metals, its reflectance near 633 nm missed the measured one by 4 percentage points in the median, but by 19 to 28 in copper, TiN and AuAl₂, and in an earlier test by 38 in VN."}, "notes": ["The spectrum is that of independent particles, without local fields or spin–orbit coupling. The free electrons' damping isn't calculated, but taken as 0.1 eV. The transitions between bands are smeared by 0.1 eV, and their lifetimes, which would smooth peaks and dips, are left out.", "A reflectance is a flat surface's at normal incidence, and the colour is that of its mirror reflection in daylight. They and ε are means over polarisations. The film is free-standing and has that mean ε, and the sunlight is AM1.5G. The sphere is far smaller than the wavelength, and a value for a range is a mean over photon energy.", "r²SCAN puts the filled d bands of Cu too high, so any transitions from them begin too low, in a true metal by some tenths of an eV.", "The lowest plasmon is taken as the first energy at which ε₁ rises through zero with an ε₂ under 2, or under 5 if that zero is sharp. The strongest peak of energy loss can lie far higher. Over 8 eV ε₁ often grazes zero, so the plasmon can be many eV wide, and another zero could have counted. Its energy hasn't been tested against measurement."], "structure": {"cell": {"a": 3.683, "c": 27.997}, "sites": [["Hf", "2a", 0, 0, 0], ["Hf", "4e", 0, 0, 0.3248], ["Cu", "8g", 0, 0.5, 0.0907], ["Si", "4d", 0, 0.5, 0.25], ["Si", "4e", 0, 0, 0.1466], ["Si", "4e", 0, 0, 0.4592]], "relaxed_in": "r²SCAN", "starting_structure": "a calculated one, made by putting other elements into a structure from the Materials Project or the Crystallography Open Database and relaxing it with the learned potential PET-OMat"}, "values": {"unscreened_plasma_energy_of_free_electrons_eV": 3.76, "least_unscreened_plasma_energy_over_polarisations_eV": 2.47, "polarisation_of_plasmon_and_onset": "across c", "lowest_plasmon_eV": 18.65, "interband_onset_eV": null, "reflectance_percent": {"450 nm": 48, "550 nm": 54, "633 nm": 57, "650 nm": 57}, "permittivity_at_633_nm": {"ε1": -0.04, "ε2": 25}, "interband_ε2": {"0.5 eV": 45, "0.75 eV": 49, "1 eV": 37, "1.25 eV": 29, "1.5 eV": 30, "2 eV": 24, "3 eV": 16, "5 eV": 11}, "plasmonic_quality_−ε1/ε2_at_633_nm": 0.0, "colour_CIELAB": {"L*": 79, "a*": 0, "b*": 5, "C*": 5}, "sunlight_absorbed_by_an_opaque_piece_percent": 43, "daylight_through_a_10_nm_film_percent": 21, "width_of_hyperbolic_range_eV": 0.0, "absorption_of_a_small_sphere_in_water_um2_per_um3": {"400 to 700 nm": 13, "700 to 1350 nm": 4.5}, "mean_interband_ε2_from_800_to_2500_nm": 38}, "ground_state": {"method": "r²SCAN", "program": "dft", "energy_above_hull_meV_per_atom": 0, "magnetic_order": "none"}, "notes_on_the_results": {"notes": ["The free electrons' plasma energy is 3.76 eV (4.3 across c and 2.5 along c). The plasmon is given for light polarised across c, where the crystal conducts best. That polarisation's ε₁ first rises through zero at 1.04 eV, but with an ε₂ of 26 that is too damped to count as a plasmon. The lowest zero that is sharp, or has little loss, is the plasmon at 18.65 eV.", "For light polarised across c, the ε₂ of the transitions between bands is already over 1 at 0.3 eV, the lowest energy that is looked at, so no onset is given. A clear window, in which it stays under 1 just above the plasmon, is looked for only where the plasmon lies under 5 eV.", "At 633 nm, by axis, ε is −0.33 + 25i across c and 0.56 + 24i along c.", "The absorption of a small sphere of it in water has no strong, clear peak between 0.5 and 5 eV, but rises to 47 μm² per μm³ by 5 eV. The sphere's plasmon needs ε₁ near −3.5 and a small ε₂.", "From 0.3 eV, the lowest energy that is looked at, to 1.04 eV, ε₁ is negative for one polarisation and positive for another, and that is the widest of several such stretches. But to count as hyperbolic it has to be larger in size than ε₂ in both, and no such range is 0.05 eV wide. Within that stretch it comes nearest at 0.51 eV, where ε is −29 + 54i across c and 29 + 59i along c."]}, "run_times": {"this_property": ["r²SCAN single point with independent-particle optics (13 atoms, 324 k-points, 162-point k-mesh for the optics, 164 bands, k·p interpolation between the k-points): 2.0 min on 4 vCPUs (AMD EPYC)."]}}